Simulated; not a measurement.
{"formula": "ZnSiN2", "space_group": "Pna2_1", "property": "surface energy and band edges", "of": {"face": "(0 1 0)", "termination": "N, with ZnSi at 0.16 Å beneath it as cut"}, "method": {"name": "r²SCAN on a slab, with HSE06 for the band edges that are marked so", "program": "dft", "known_error": "In our tests on ten faces, ionisation energies were on average 0.4 eV off in HSE06 and 0.8 in r²SCAN, and up to 1.1 and 1.7 too low (MgO), and seven faces' affinities 0.3 and 0.4 eV off on average, and up to 0.9 and 1.2; the surface energy is untested."}, "notes": ["The band edges are the crystal's own, and leave out the face's states in the gap.", "The cut breaks 7.6 Si–N (1.74 Å) and 7.6 Zn–N (2.05 Å) bonds per nm², for the two new faces together.", "The slab is bare and stoichiometric. A learned potential (PET-OMat) chose its cut and starting positions, from which r²SCAN relaxed it, with its middle held. A reconstruction may have been missed.", "The remaining notes are on the crystal's structure and ground state.", "The gap in r²SCAN is typically 20 to 30% too narrow, by our tests."], "values": {"surface_energy_J_per_m2": 2.31, "ionisation_energy_eV": 6.54, "electron_affinity_eV": 2.67, "ionisation_energy_hse06_eV": 7.1, "electron_affinity_hse06_eV": 2.24, "gap_at_face_eV": 3.23, "filled_surface_states_above_valence_top_eV": 0.2, "empty_surface_states_below_conduction_bottom_eV": 0.45, "tensile_surface_stress_averaged_over_directions_N_per_m": -1.1, "outer_atoms_move_out_from_slab_middle_A": {"N": 0.03}}, "structure": {"cell": {"a": 5.235, "b": 6.254, "c": 5.022}, "sites": [["Zn", "4a", 0.0837, 0.1245, 0], ["Si", "4a", 0.0727, 0.6251, 0.0009], ["N", "4a", 0.0555, 0.5988, 0.3468], ["N", "4a", 0.1077, 0.1519, 0.4055]], "relaxed_in": "r²SCAN", "starting_structure": "a calculated one from the Materials Project", "slab": {"atoms": 48, "thickness_A": 18.8, "surface_cell": {"a": 5.02, "b": 5.23, "gamma": 90.0}}}, "ground_state": {"method": "r²SCAN", "program": "dft", "energy_above_hull_meV_per_atom": 0, "magnetic_order": "none"}, "notes_on_the_results": {"notes": ["Another cut of this face gives 2.24 J/m²."]}, "run_times": {"this_property": ["The learned potential PET-OMat, first guess at the structure, which DFT may not use (16 atoms): 7 s on 4 vCPUs (Intel Xeon).", "The learned potential PET-OMat, screening and relaxations of candidate slabs, 3 runs (at most 128 atoms): from 1.7 min (1 face) to 12 min (14 faces) on 16 vCPUs (AMD EPYC), summing to 16 min.", "r²SCAN relaxation in a fixed cell, 8 runs (cell with vacuum): from 32 s (32 atoms, 12 k-points, 4 steps) to 3.9 min (48 atoms, 8 k-points, 5 steps) on 16 vCPUs, summing to 11 min.", "r²SCAN single point, 11 runs: from 13 s (16 atoms, 4×4×4 k-mesh) to 62 s (32 atoms, 16 k-points, cell with vacuum) on 4 vCPUs (Intel Xeon), summing to 6.3 min.", "r²SCAN single point, 10 runs: from 16 s (48 atoms, 16 k-points, cell with vacuum) to 9.2 min (80 atoms, 77 k-points, cell with vacuum) on 16 vCPUs, summing to 18 min.", "r²SCAN single point (160 atoms, 42 k-points, cell with vacuum): 17 min on 32 vCPUs (Intel Xeon).", "r²SCAN single point with band energies, 4 runs (cell with vacuum): from 44 s (48 atoms, 16 k-points, bands at 28 k-points) to 3.5 min (80 atoms, 12 k-points, bands at 22 k-points) on 16 vCPUs (AMD EPYC), summing to 7.3 min.", "r²SCAN single point with band energies, 2 runs (16 atoms, bands at 1 k-point): 10 s (36 k-points) and 12 s (54 k-points) on 4 vCPUs (Intel Xeon).", "HSE06 single point with band energies (16 atoms, 36 k-points, bands at 4 k-points): 45 s on 16 vCPUs (Intel Xeon).", "HSE06 single point, 4 runs (cell with vacuum): from 69 s (32 atoms, 6 k-points) to 4.2 min (32 atoms, 9 k-points) on 16 vCPUs, summing to 11 min.", "Together these used 26 vCPU-hours.", "These runs were for 6 cuts of its faces together."]}}